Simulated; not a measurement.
{"formula": "BaPoTeO6", "space_group": "P312", "property": "relaxed structure and formation energy", "method": {"name": "r²SCAN", "program": "our DFT code", "known_error": "On oxides and halides in our tests, it missed measured formation enthalpies by 0.07 eV per atom and volumes by 1% on average."}, "notes": ["A learned potential took the relaxation's first steps, and DFT finished it. No distortion of lower symmetry was looked for, except any that an order of spins or orbitals brings, so the crystal may be unstable against one.", "The values with spin–orbit coupling rest on a further run, with no atom moved. All the others leave it out. In our tests on six compounds, our DFT code and VASP differed by 0.01 eV per atom on average in the coupling's effect on the formation energy.", "The hull is built from a list of measured and predicted phases of these elements, in the same method. Most of those were relaxed by a learned potential and then loosely by DFT, which in a few left the potential's cell as it was.", "Without spin–orbit coupling, which lowers free atoms of Tl, Pb, Bi and Po, the cohesive energy is too high.", "The density takes Po's mass number as 209.", "Our list of phases has no other structure of this formula, so none was compared.", "Nearly all the compounds of Po from which the hull is built are copies of like elements' compounds, so a missing competing phase is likelier than usual.", "Polonium has no stable isotope, so this crystal is radioactive.", "Without spin–orbit coupling, the gap in r²SCAN of a compound of Pb, Bi or Po can be far wider than the real one, as it is in PbTe and Bi₂Te₃.", "With spin–orbit coupling a gap in r²SCAN is usually too narrow, so it needn't be nearer the real one than the gap without."], "values": {"formation_energy_eV_per_atom": -1.636, "energy_above_hull_meV_per_atom": 26, "cohesive_energy_eV_per_atom": 4.25, "band_gap_eV": 3.31, "gap_is_direct": false, "least_direct_gap_eV": 3.66, "density_g_per_cm3": 6.1, "volume_Å3_per_atom": 17.22, "magnetic_order": "none", "formation_energy_with_spin_orbit_eV_per_atom": -1.551, "band_gap_with_spin_orbit_eV": 2.77, "least_direct_gap_with_spin_orbit_eV": 2.78, "dimensions_of_bonding": 3, "is_polar": false, "nearest_neighbours_Å": {"Te–O": 1.94, "Po–O": 2.25, "Ba–O": 2.73}, "neighbours": {"Ba": "6 O at 2.73 Å [BaO₆ octahedron, angles 86 to 100°]", "Po": "6 O at 2.25 Å [PoO₆ octahedron, angles 71 to 98°]", "Te": "6 O at 1.94 Å [TeO₆ octahedron, angles 85 to 95°]", "O": "1 Te at 1.94 Å, 1 Po at 2.25 Å (Te–O–Po 102°) and 1 Ba at 2.73 Å"}, "lowest_mixture_of_other_formulas": [{"formula": "BaTeO4", "space_group": "Pbcn", "share_of_atoms": 0.667, "formation_energy_eV_per_atom": -1.948, "structure_is_from": "the Materials Project"}, {"formula": "PoO2", "space_group": "Pbca", "share_of_atoms": 0.333, "formation_energy_eV_per_atom": -1.09, "structure_is_by_analogy": true}], "energy_above_that_mixture_meV_per_atom": 26}, "structure": {"cell": {"a": 5.652, "c": 5.603}, "sites": [["Ba", "1a", 0, 0, 0], ["Po", "1d", "1/3", "2/3", 0.5], ["Te", "1f", "2/3", "1/3", 0.5], ["O", "6l", 0.3984, 0.0406, 0.6987]], "relaxed_in": "r²SCAN", "before_relaxation": {"source": "a guess, made by putting other elements into another crystal's structure, with its cell estimated from like compounds, by learned potentials and a fit to DFT's volumes", "space_group": "P312", "cell": {"a": 5.703, "c": 5.584}, "sites": [["Ba", "1a", 0, 0, 0], ["Po", "1d", "1/3", "2/3", 0.5], ["Te", "1f", "2/3", "1/3", 0.5], ["O", "6l", 0.3997, 0.0421, 0.7014]]}}, "notes_on_the_results": {"notes": ["Through its 6 O, Ba shares corners with 6 Po and 6 Te. Through its 6 O, Po shares edges with 3 Te, and corners with 6 Ba. Through its 6 O, Te shares edges with 3 Po, and corners with 6 Ba.", "The formation energy is relative to bcc Ba, simple cubic Po, trigonal Te and O₂ molecules.", "The PoO₂ in the mixture lies 73 meV per atom below a measured form, which is in space group Fm-3m (COD 1534201).", "The relaxed crystal is itself among the listed phases, one built by analogy with a form of BaPbTeO₆.", "No moments survive from a start with parallel spins.", "The band gap is indirect, from a point near k = (0.33, 0.33, 0.37) to A. The least direct gap lies at A. Here k is in the reciprocal axes of the conventional cell."]}, "run_times": {"relaxation_and_ground_state": ["The learned potential PET-MAD, first guess at the structure, which DFT may not use (9 atoms): 20 s on 4 vCPUs (AMD EPYC).", "Our DFT code, r²SCAN single point, 3 runs (9 atoms): from 9 s (4×4×4 k-mesh) to 34 s (4×4×4 k-mesh, spin-polarised) on 4 vCPUs (Intel Xeon), summing to 75 s.", "Our DFT code, r²SCAN relaxation (9 atoms, 4×4×4 k-mesh, 8 steps): 78 s on 4 vCPUs (Intel Xeon).", "Our DFT code, r²SCAN single point with band energies, 3 runs (9 atoms, 4×4×4 k-mesh): from 13 s (bands at 15 k-points) to 40 s (bands at 67 k-points) on 4 vCPUs (Intel Xeon), summing to 76 s.", "Our DFT code, r²SCAN+SOC single point with band energies (9 atoms, 4×4×4 k-mesh, bands at 11 k-points): 93 s on 4 vCPUs (Intel Xeon).", "Our DFT code, r²SCAN+SOC single point with band energies (9 atoms, 4×4×4 k-mesh, with a search for the band edges over many further k-points): 90 s on 16 vCPUs (Intel Xeon).", "Together these used 47 vCPU-minutes."]}}